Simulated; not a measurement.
{"formula": "Ca4LaO(BO3)3", "space_group": "Cm", "property": "relaxed structure and ground state", "method": {"name": "rev-vdW-DF2", "program": "VASP 6.6.1", "in_general": "The crystal is relaxed with density functional theory in VASP, a plane-wave PAW code, using rev-vdW-DF2, a nonlocal van der Waals functional, with spin. DFT starts from a learned potential's guess (PET-MAD or PET-OMat) where that lies near the starting structure, and from the starting structure too where the guess goes far. A few collinear magnetic orders are tried wherever a moment survives, and the relaxation keeps the starting symmetry unless such an order lowers it. All this is at 0 K, for perfectly ordered crystals, without zero-point energy, spin–orbit coupling or a Hubbard U. VASP gives the energies, forces and stresses, and our own optimiser moves the atoms and the cell, with the stress corrected for the finite cutoff."}, "structure": {"cell": {"a": 8.142, "b": 16.076, "c": 3.621, "beta": 101.33}, "sites": [["Ca", "4b", 0, 0.1142, 0], ["Ca", "4b", 0.1286, 0.3181, 0.3367], ["La", "2a", 0.3535, 0, 0.6641], ["B", "2a", 0.7403, 0, 0.3756], ["B", "4b", 0.3133, 0.1956, 0.758], ["O", "2a", 0.1729, 0, 0.0808], ["O", "2a", 0.5665, 0, 0.2753], ["O", "4b", 0.1593, 0.1688, 0.5584], ["O", "4b", 0.3233, 0.2705, 0.9484], ["O", "4b", 0.3254, 0.4249, 0.4251], ["O", "4b", 0.4564, 0.1479, 0.7616]], "relaxed_in": "rev-vdW-DF2", "starting_structure": "a measured one from the Crystallography Open Database", "before_relaxation": {"space_group": "Cm", "cell": {"a": 8.183, "b": 16.11, "c": 3.623, "beta": 101.36}, "sites": [["Ca", "4b", 0, 0.1138, 0], ["Ca", "4b", 0.124, 0.32, 0.3307], ["La", "2a", 0.3505, 0, 0.6651], ["B", "2a", 0.7419, 0, 0.3761], ["B", "4b", 0.3127, 0.1954, 0.7531], ["O", "2a", 0.1752, 0, 0.0811], ["O", "2a", 0.5707, 0, 0.2791], ["O", "4b", 0.1591, 0.1699, 0.5582], ["O", "4b", 0.3238, 0.2703, 0.9421], ["O", "4b", 0.3274, 0.4256, 0.4252], ["O", "4b", 0.454, 0.1478, 0.7587]]}}, "values": {"volume_Å3_per_atom": 12.91, "density_g_per_cm3": 3.51, "formation_energy_eV_per_atom": -3.148, "band_gap_eV": 4.35, "least_direct_gap_eV": 4.35, "magnetic_order": "none"}, "measured": ["Measured at an unlisted temperature: a = 8.183 Å, b = 16.110 Å, c = 3.623 Å and β = 101.36° (Zhurnal Neorganicheskoi Khimii 48, 5, 2003; COD 1510887). The relaxed volume is 0.8% smaller. In the measured cell, the relaxed fractional coordinates put every atom within 0.05 Å of its measured place."], "notes_on_the_results": {"notes": ["Relaxed Ca₄LaO(BO₃)₃: space group Cm, 18 atoms in the primitive cell, 12.91 Å³ per atom, 3.51 g/cm³", "Neighbours: Ca1 has 6 O at 2.30 to 2.41 Å [CaO₆ octahedron, angles 80 to 100°]. Ca2 has 8 O (6 at 2.33 to 2.57 and 2 at 2.97 Å). La has 6 O at 2.31 to 2.53 Å [LaO₆ octahedron, angles 74 to 105°; 2 more O at 3.13 Å]. B1 and B2 have 3 O at 1.38 to 1.39 Å. O1 has 2 Ca at 2.30 Å and 2 La at 2.31 and 2.32 Å. O2 has 1 B at 1.39 Å and 2 La at 2.44 and 2.53 Å. O3 and O5 have 1 B at 1.39 Å and 3 Ca at 2.33 to 2.53 Å. O4 has 1 B at 1.38 Å and 4 Ca (3 at 2.33 to 2.57 and 1 at 2.97 Å). O6 has 1 B at 1.39 Å, 2 Ca at 2.34 Å and 1 La at 2.52 Å. The shortest Ca–B distance is 2.75 Å, Ca–Ca 3.58 Å, La–La 3.62 Å and Ca–La 3.81 Å.", "Formation energy: −3.148 eV per atom, from fcc Ca (space group Fm-3m), double hcp La (space group P6_3/mmc), α-rhombohedral B (space group R-3m) and O₂ molecules.", "Magnetism: no moments survive from a start with parallel spins.", "Band gap (rev-vdW-DF2): 4.35 eV, direct, at Γ."]}, "run_times": {"this_calculation": ["VASP, rev-vdW-DF2 single point, 2 runs (18 atoms): 66 s (20 k-points, spin-polarised, light settings) and 3.0 min (84 k-points) on 32 vCPUs.", "The learned potential PET-OMat, finite-difference Hessian to precondition DFT's relaxation (18 atoms): 13 s on 4 vCPUs (AMD EPYC).", "VASP, rev-vdW-DF2 relaxation (18 atoms, 20 k-points, 3 steps): 2.3 min on 32 vCPUs (AMD EPYC).", "VASP, rev-vdW-DF2 single point with band energies (18 atoms, 48 k-points, bands at 99 k-points): 3.8 min on 32 vCPUs (Intel Xeon).", "Together these used 5.4 vCPU-hours."]}}